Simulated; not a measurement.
{"formula": "ZnTe", "space_group": "F-43m", "property": "a dopant's or impurity's charge states, levels and formation energy", "of": {"defect": "interstitial Na"}, "series": ["Guests between the atoms in ZnTe (F-43m)", "Na between the atoms in different crystals"], "results": {"r²SCAN+rVV10": {"method": {"name": "r²SCAN+rVV10 supercell at one k-point, searched from several starting structures in PBEsol, corrected for its size, and set against HSE06's band edges, with the energies of the states that are stable or nearly so from a larger supercell of 128 atoms", "program": "VASP 6.6.1 for the supercells and the alignment of the band edges, and our DFT code for the host's permittivities, gap in HSE06 and competing phases, with our own scripts for the search, the relaxations and the size correction", "known_error": "As it's run here, against 10 measured levels of interstitials (all in Si or Ge), this method was 0.08 eV off on average, or 7% of the gap (18% at worst), where guessing mid-gap is 27% off. Any that it didn't find in the gap (2) count as at its edge. That passed our mark. The tests of the method as it's run here weren't blind: the calculation, and our rules for which values count, were refined after results on those cases had been seen, though nothing was fitted to them. Formation energies were checked only for 8 interstitial 3d metals in Si, and were 0.43 eV (16%) from measured ones on average, and mostly too low.", "formation_energies": "They are VASP's, all raised by 0.01 eV, which is our DFT code's difference from it on single points at a charge of +1, each with its own elements. That is because VASP's PAW files here are lighter."}, "values": {"host_band_gap_in_HSE06_eV": 2.32, "stable_charges": [1, 0], "transition_levels": [{"charges": "+1/0", "rests_on": "a hydrogen-like model with r²SCAN's band mass", "above_valence_band_eV": 2.31, "below_conduction_band_eV": 0.02, "kind": "shallow donor"}], "formation_energy_with_fermi_level_at_valence_band_top_eV": {"+1": -0.2, "0": 2.1}, "formation_energy_with_fermi_level_in_mid_gap_eV": 0.96, "growth_for_these_energies": {"favours_the_defect": "most", "chemical_potentials_from_elements_at_0_K_eV": {"Na": -1.13}, "in_equilibrium_with": ["elemental Zn", "solid Na₆ZnTe₄ (structure by analogy)"]}}, "bader_charges": {"method": "Bader's partition of r²SCAN+rVV10's density in our DFT code, on VASP's structures and spins, in units of e. They are usually much smaller than formal charges.", "by_the_cell's_charge": {"+1": {"guest": 0.81, "nearest_neighbours": [{"element": "Zn", "count": 4, "mean_charge": 0.55, "in_the_perfect_crystal": 0.6}, {"element": "Te", "count": 6, "mean_charge": -0.65, "in_the_perfect_crystal": -0.6}]}}}, "second_code": {"method": "Our DFT code repeated the stable states in r²SCAN+rVV10 as single points on VASP's structures and spins, with its own PAW files and its own energies of the elements. It then searched each for a lower electronic state, with the spin free and the atoms held. The structures, the band edges, any change in a larger supercell and any hydrogen-like estimate are taken from the first calculation, so those aren't checked.", "formation_energy_from_the_elements_in_mid_gap": {"VASP_eV": -0.18, "dft_eV": -0.17, "difference_as_percent": 5.6}, "search_by_charge": {"+1": "It found no state more than 0.05 eV lower."}}}, "HSE06": {"method": {"name": "HSE06 supercell at one k-point, with the atoms relaxed from where r²SCAN+rVV10 left them after a search in PBEsol, and corrected for its size, with r²SCAN+rVV10's changes of energy in a larger supercell of 128 atoms", "program": "Our DFT code, after the semilocal runs in VASP 6.6.1, with our own scripts for the search, the relaxations and the size correction", "known_error": "As it's run here, against 9 measured levels of interstitials (all in Si or Ge), this method was 0.13 eV off on average, or 12% of the gap (28% at worst), where guessing mid-gap is 26% off. Any that it didn't find in the gap (2) count as at its edge. That missed our pass mark, since it lacked over a fifth of the levels. It gave no value for 1 more. The tests of the method as it's run here weren't blind: the calculation, and our rules for which values count, were refined after results on those cases had been seen, though nothing was fitted to them."}, "values": {"host_band_gap_eV": 2.32, "stable_charges": [1, 0], "transition_levels": [{"charges": "+1/0", "rests_on": "a hydrogen-like model with r²SCAN's band mass", "above_valence_band_eV": 2.31, "below_conduction_band_eV": 0.02, "kind": "shallow donor"}]}}, "DD-RSH-CAM": {"method": {"name": "DD-RSH-CAM supercell at one k-point, with the atoms relaxed from where r²SCAN+rVV10 left them after a search in PBEsol, and corrected for its size, with r²SCAN+rVV10's changes of energy in a larger supercell of 128 atoms", "program": "Our DFT code, after the semilocal runs in VASP 6.6.1, with our own scripts for the search, the relaxations and the size correction", "known_error": "As it's run here, against 9 measured levels of interstitials (all in Si or Ge), this method was 0.23 eV off on average, or 20% of the gap (54% at worst), and mostly too high, where guessing mid-gap is 26% off. Any that it didn't find in the gap (2) count as at its edge. That missed our pass mark, since it lacked over a fifth of the levels. It gave no value for 1 more. The tests of the method as it's run here weren't blind: the calculation, and our rules for which values count, were refined after results on those cases had been seen, though nothing was fitted to them."}, "values": {"host_band_gap_eV": 2.81, "stable_charges": [1, 0], "transition_levels": [{"charges": "+1/0", "rests_on": "a hydrogen-like model with r²SCAN's band mass", "above_valence_band_eV": 2.79, "below_conduction_band_eV": 0.02, "kind": "shallow donor"}]}}}, "agreement": "The functionals r²SCAN+rVV10, HSE06 and DD-RSH-CAM agree that this defect can turn positive (a donor level), and that it is stable at a charge of +1 and 0. A level counts here however deep it is, and needn't dope the crystal. The one level that can be compared is (+1/0): r²SCAN+rVV10, HSE06 and DD-RSH-CAM make it shallow by the same hydrogen-like model, and differ by 1% of the gap. These results aren't independent: the hybrids start from r²SCAN+rVV10's structures and spins, or from each other's, and try no other charge, and r²SCAN+rVV10 takes HSE06's band edges.", "formation_energy_from_the_elements_in_mid_gap": {"about": "The guest comes from its element at 0 K, and any atom that it replaces returns to its own, so no compound limits their chemical potentials. The Fermi level is in the middle of HSE06's gap, and each method has its own lowest charge there. The elements have r²SCAN's structures and magnetic orders in each method, but for weak moments and moves worth under 0.05 eV, and any change that r²SCAN found in a larger supercell is added in each. Unless it's noted otherwise, the r²SCAN and rev-vdW-DF2 values are VASP's, shifted by our DFT code's difference from it on single points in r²SCAN. The HSE06 value comes from the same code and supercells as its levels, with no dispersion forces. The rev-vdW-DF2 value comes from single points in VASP on r²SCAN's structures and spins, at each charge within 0.5 eV of the lowest in r²SCAN. HSE06's and rev-vdW-DF2's formation energies haven't been checked against measurements.", "r²SCAN+rVV10": {"program": "VASP, shifted towards our DFT code", "charge": 1, "energy_eV": -0.17}, "HSE06": {"program": "our DFT code", "charge": 1, "energy_eV": 0.09, "by_charge_with_fermi_level_at_valence_band_top_eV": {"+1": -1.07}}, "rev-vdW-DF2": {"program": "VASP, shifted towards our DFT code", "charge": 1, "energy_eV": 0.06}, "agreement": {"on_the_sign": "too near zero to tell", "spread_eV": 0.26, "spread_as_percent_of_the_mean_size": 244}}, "explaining_quantities": {"about": "These are for the first supercell, and the charges that came out stable, except those whose energy is only an estimate. Each functional relaxes from the last one's structure, and stops once it's predicted to gain under 8 meV more (16 in r²SCAN, after its first step), so distances may be a few hundredths of an Å off its own minimum, or still the last one's. One k-point can split bonds that should be equal, by as much as 6% for a soft centre in a narrow gap, and so a splitting of that size doesn't show a real distortion. A guest's move off its site may be false too. Orbitals are Kohn–Sham ones at the supercell's one k-point, which misses the band edges, and count from that functional's own valence-band top with no correction for the cell's charge, so they aren't transition levels. The nearest atoms needn't all be bonded.", "host_band_edges_on_r²SCAN+rVV10's_structure_with_the_mean_potentials_aligned": {"r²SCAN+rVV10": {"valence_band_top_eV": 0.0, "conduction_band_bottom_eV": 1.84}, "HSE06": {"valence_band_top_eV": -0.28, "conduction_band_bottom_eV": 2.05}}, "host_static_permittivity_in_r²SCAN_principal_values": [10.3, 10.3, 10.3], "r²SCAN+rVV10": {"moments_and_shares": "within VASP's atomic spheres", "by_charge": {"+1": {"no_atom_moved_in_this_functional": true, "nearest_atoms_Å": {"Zn": [2.79, 2.79, 2.79, 2.8], "Te": [3.06, 3.07, 3.07, 3.07, 3.07, 3.08]}, "largest_move_of_a_host_atom_Å": 0.16, "the_cell's_moment_μB": 0, "highest_filled_orbital": {"eV": -0.12, "percent_on_the_guest": 0}, "lowest_empty_orbital": {"eV": 2.47, "percent_on_the_guest": 0}}}}, "HSE06": {"moments_and_shares": "Hirshfeld's and Voronoi's, in our DFT code", "by_charge": {"+1": {"nearest_atoms_Å": {"Zn": [2.8, 2.8, 2.81, 2.81], "Te": [3.05, 3.05, 3.05, 3.05, 3.06, 3.06]}, "largest_move_of_a_host_atom_Å": 0.18, "the_cell's_moment_μB": 0, "highest_filled_orbital": {"eV": -0.16, "percent_on_the_guest": 0}, "lowest_empty_orbital": {"eV": 3.02, "percent_on_the_guest": 1}}}}, "DD-RSH-CAM": {"moments_and_shares": "Hirshfeld's and Voronoi's, in our DFT code", "by_charge": {"+1": {"nearest_atoms_Å": {"Zn": [2.81, 2.81, 2.82, 2.82], "Te": [3.03, 3.04, 3.04, 3.04, 3.04, 3.05]}, "largest_move_of_a_host_atom_Å": 0.19, "the_cell's_moment_μB": 0, "highest_filled_orbital": {"eV": -0.16, "percent_on_the_guest": 0}, "lowest_empty_orbital": {"eV": 3.41, "percent_on_the_guest": 2}}}}}, "structure": {"host": {"relaxed_in": "r²SCAN+rVV10", "relaxed_by": "our DFT code", "cell": {"a": 6.081}, "sites": [["Zn", "4a", 0, 0, 0], ["Te", "4c", 0.25, 0.25, 0.25]], "starting_structure": "a measured one from the Crystallography Open Database"}, "defect_in_r²SCAN+rVV10": {"supercell_vectors_Å": [[9.122, 0.0, -9.122], [0.0, 9.122, -9.122], [9.122, 9.122, 0.0]], "the_16_nearest_atoms_from_the_guest_by_charge_Å": {"+1": [["Zn", -1.61, -1.61, 1.61], ["Zn", 1.62, -1.61, -1.61], ["Zn", -1.61, 1.61, -1.62], ["Zn", 1.61, 1.62, 1.61], ["Te", 0.0, 3.06, 0.0], ["Te", -3.07, -0.01, -0.01], ["Te", 0.01, -0.01, 3.07], ["Te", 3.07, -0.01, 0.0], ["Te", 0.0, -0.01, -3.07], ["Te", 0.0, -3.08, 0.0], ["Zn", -4.57, 1.53, 1.53], ["Zn", -1.54, 4.57, 1.54], ["Zn", -1.53, 1.53, 4.57], ["Zn", -4.57, -1.54, -1.54], ["Zn", 1.54, 4.57, -1.54], ["Zn", 1.54, 1.53, -4.58]]}}}, "notes": {"on all the methods": ["Charges from +1 to −1 were calculated, in a supercell of 54 atoms whose images lie 12.9 Å apart. There, at one mean-value k-point, away from Γ, VASP relaxed 20 defect structures with PBEsol, and then, with r²SCAN+rVV10, the best at each charge that the defect held. A relaxation stops, often at its first step in the second functional, once it is predicted to gain under 4 meV more in the first or 8 meV in the second (16 after its first step), and that gain is counted. One that runs out of steps may have up to 50 meV left. The size correction (after Kumagai and Oba) uses a static permittivity of 10.3. Of the structures in PBEsol, 12 began from random places, at a charge of +1. Where PBEsol left other forms near the best there, the lowest few were relaxed in r²SCAN+rVV10 too. That stage found no clearly lower state that is counted.", "Only its likeliest places and some random ones were calculated, so a lower one may have been missed.", "A guest that takes a host atom's site, and leaves that atom between the others, can count as this defect too, but the search often misses such forms. The values aren't compared with those of the two as separate defects, which may cost less.", "Only the nearest neighbours are listed, so longer bonds may be left out.", "Every value leaves out spin–orbit coupling, which in r²SCAN+rVV10 narrows the host's gap by 0.27 eV (15%).", "The host was relaxed with its symmetry kept. On a coarser k-mesh that both codes took, VASP's gap with the supercell's PAW files differs from our DFT code's in HSE06 by −0.140 eV (−6.0%), and in DD-RSH-CAM by −0.109 eV (−3.9%). The conduction-band bottom is set by our DFT code's gap, so depths below it from VASP's cells would change by as much against VASP's own.", "DD-RSH-CAM's share of exact exchange comes from the electronic permittivity in r²SCAN, and wasn't made self-consistent. Fitted to the screening in the random-phase approximation on r²SCAN's bands, its inverse range is 1.19 Å⁻¹.", "The search can still miss a lower structure. In 91 settled defects of a random sample, twelve further random starting structures at each charge that they held lowered the least energy at some Fermi level by over 0.1 eV in 11, in r²SCAN's first supercell. The median of those falls was 0.4 eV (17% of the gap), and the largest 1.9 eV. Counting unstable charges too, 27 of 424 states fell by over 0.1 eV. This record's values include no such further random structures.", "To scale any error here, 0.1 eV is 4.3% of this crystal's gap in HSE06. The tests and other runs of ours that the methods' notes cite mostly used earlier builds of the programs."], "on r²SCAN+rVV10": ["Aligned by the mean electrostatic potential, HSE06's valence-band top lies 0.28 eV below r²SCAN+rVV10's, and its conduction-band bottom 0.21 eV above r²SCAN+rVV10's, whose gap is 1.84 eV with the supercell's settings. Unless it is said below, a deep level stays put while those edges move, so its depth changes by that edge's shift.", "With r²SCAN+rVV10, VASP also relaxed the states that are stable or nearly so in a larger supercell, of 128 atoms whose images lie 17.2 Å apart, and corrected them likewise. That changed their energies by −0.02 eV at +1. The results include those changes, while the structures are the first cell's. Any other charge takes the change of the nearest one that was repeated. Counting from the valence-band top, the first cell alone gave (+1/0) shallow, about 0.016 eV from the conduction-band bottom by a hydrogen-like model.", "The level (+1/0) is shallow: no deeper state of its electron was found by a search that began in PBEsol, and a hydrogen-like model with a calculated band mass of 0.13 free-electron masses binds it by roughly 0.016 eV.", "At a charge of +1, it has 4 Zn at 2.79 Å and 6 Te at 3.07 Å.", "From its element at 0 K, whatever else that would form, it costs 1.13 eV less.", "With the Fermi level less than 0.20 eV above the valence-band top its energy is below zero, so it would form until it had pushed the Fermi level back.", "The chemical potentials rest on energies at 0 K in r²SCAN+rVV10, by our DFT code, of the elements, the host and any competing phases, each relaxed within its symmetry and searched for lower magnetic states in small cells. Those phases were picked from lists of known and predicted crystals by earlier calculations and learned potentials' estimates, so one may have been missed. Unmeasured cells that seem to be only the host with a little of the guest weren't counted.", "The potentials depend on a compound of which our lists have no measured structure. If it isn't really so stable, the defect would usually cost less."], "on HSE06": ["Our DFT code then relaxed the perfect cell and two of the defect's structures in HSE06, on the same lattice but without dispersion forces. The perfect cell's atoms hardly moved. The valence-band top is the perfect cell's highest level, moved by HSE06's step from its k-point to the true top, and the gap of 2.3 eV is HSE06's by our DFT code.", "At each structure's end our DFT code searched for a lower electronic state, with the net spin free. The atoms were held in that search, so it can miss a state that is lower only once they have moved. For the states that count it found none more than 0.03 eV lower.", "With r²SCAN+rVV10, VASP also relaxed the states that are stable or nearly so in a larger supercell, of 128 atoms whose images lie 17.2 Å apart, and corrected them likewise. That changed their energies by −0.02 eV at +1. HSE06 wasn't run in that cell, and its energies at those charges are given the same changes. Any other charge takes the change of the nearest one that was repeated.", "As the Fermi level rises through the gap, the defect's charge goes from +1 to 0. (+1/0) is shallow: no deeper state of its electron was found, and a hydrogen-like model with a calculated band mass of 0.13 free-electron masses binds it by roughly 0.016 eV. No negative state was found to be stable in the gap.", "Counting from the valence-band top, the study from r²SCAN+rVV10's energies, in the same gap, has (+1/0) shallow, about 0.016 eV from the conduction-band bottom by a hydrogen-like model.", "At a charge of +1, it has 4 Zn at 2.80 Å and 6 Te at 3.05 Å.", "The defect's own relaxation in HSE06 gained 0.00 eV at +1 and 0.01 eV at 0.", "A shallow level's depth isn't the hybrid's own, since the model takes the mass and permittivity that the study in r²SCAN used."], "on DD-RSH-CAM": ["Our DFT code then relaxed the perfect cell and two of the defect's structures in DD-RSH-CAM, on the same lattice but without dispersion forces. The perfect cell's atoms hardly moved. The valence-band top is the perfect cell's highest level, moved by DD-RSH-CAM's step from its k-point to the true top, and the gap of 2.8 eV is DD-RSH-CAM's by our DFT code. DD-RSH-CAM's share of exact exchange falls from 100% at short range to 13% at long range, which is the inverse of the crystal's electronic permittivity, and is half way between at 0.4 Å.", "At each structure's end our DFT code searched for a lower electronic state, with the net spin free. The atoms were held in that search, so it can miss a state that is lower only once they have moved. For the states that count it found none more than 0.03 eV lower.", "With r²SCAN+rVV10, VASP also relaxed the states that are stable or nearly so in a larger supercell, of 128 atoms whose images lie 17.2 Å apart, and corrected them likewise. That changed their energies by −0.02 eV at +1. DD-RSH-CAM wasn't run in that cell, and its energies at those charges are given the same changes. Any other charge takes the change of the nearest one that was repeated.", "As the Fermi level rises through the gap, the defect's charge goes from +1 to 0. (+1/0) is shallow: no deeper state of its electron was found, and a hydrogen-like model with a calculated band mass of 0.13 free-electron masses binds it by roughly 0.016 eV. No negative state was found to be stable in the gap.", "Counting from the valence-band top, the study from r²SCAN+rVV10's energies, in HSE06's gap of 2.3 eV, has (+1/0) shallow, about 0.016 eV from the conduction-band bottom by a hydrogen-like model.", "At a charge of +1, it has 4 Zn at 2.81 Å and 6 Te at 3.04 Å.", "The defect's own relaxation in DD-RSH-CAM gained 0.01 eV at +1 and 0.02 eV at 0.", "A shallow level's depth isn't the hybrid's own, since the model takes the mass and permittivity that the study in r²SCAN used."]}, "run_times": ["HSE06 single point, with a search for lower states, in our DFT code (54 atoms): 163 s on 8 vCPUs (AMD EPYC).", "HSE06 relaxation, with a search for lower states, in our DFT code (54 atoms): 11 s on one H100.", "HSE06 band edges of the host in our DFT code (2 atoms): 6 s on 16 vCPUs (AMD EPYC).", "HSE06 relaxation, with a search for lower states, in our DFT code, 2 runs (55 atoms): 436 to 913 s each on 8 vCPUs (Intel Xeon).", "DD-RSH-CAM single point, with a search for lower states, in our DFT code (54 atoms): 218 s on 8 vCPUs (AMD EPYC).", "DD-RSH-CAM relaxation, with a search for lower states, in our DFT code (54 atoms): 18 s on one H100.", "DD-RSH-CAM band edges of the host in our DFT code (2 atoms): 7 s on 16 vCPUs (AMD EPYC).", "DD-RSH-CAM relaxation, with a search for lower states, in our DFT code, 2 runs (55 atoms): 419 to 878 s each on 8 vCPUs (AMD EPYC, Intel Xeon).", "HSE06 single point of a reference in our DFT code (1 atoms): 14 s on 8 vCPUs (AMD EPYC).", "r²SCAN+rVV10 single point, with a search for lower states, in our DFT code, 2 runs (54 to 55 atoms): 34 to 273 s each on 8 vCPUs (AMD EPYC, Intel Xeon).", "r²SCAN+rVV10 single point of a reference in our DFT code (1 atoms): 8 s on 8 vCPUs (Intel Xeon)."]}